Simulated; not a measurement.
{"formula": "Ni3In", "space_group": "P6_3/mmc", "property": "core-level shift in X-ray photoemission", "of": {"line": "Ni 2p", "reference": "NiAl, in space group 221"}, "method": {"name": "r²SCAN without spin–orbit coupling, with a core electron lifted to the Fermi level on one atom in a supercell of 64 atoms, and the valence electrons relaxed (ΔSCF). Our own script subtracts the reference crystal's result", "program": "VASP 6.6.1", "known_error": "Our only tests on magnets were ten lines of Fe, Co, Ni, NiO, Co₃Sn₂S₂, CuBi₂O₄ and VN (to which r²SCAN gives moments), of which divalent Cu's lay 1.5 eV below the measured one, and the others from 0.7 below to 0.4 above, while in ionic oxides without moments most lines were about 1 eV too high."}, "notes": ["A positive shift is a higher binding energy than the reference's. The initial-state part is from the level's depth in the ground state, and the screening part is positive where the hole is screened less well than in the reference. Satellites, vibrations and surfaces are left out.", "The level's depth is from the crystal's own cell, and the screening part from two runs of the supercell with the same settings, with the hole and without. There the hole's atom is a species of its own, and the others may have softer PAW files.", "The reference was calculated at its measured structure."], "caution": "Some of these results are doubtful; see the notes after them.", "structure": {"cell": {"a": 5.298, "c": 4.176}, "sites": [["Ni", "6h", 0.844, 0.688, 0.25], ["In", "2c", "1/3", "2/3", 0.25]], "relaxed_in": "r²SCAN", "starting_structure": "a calculated one from the Materials Project"}, "values": {"binding_energy_from_the_fermi_level_eV": 851.93, "binding_energy_shift_eV": -0.87, "initial_state_part_eV": -0.47, "screening_part_eV": -0.4, "counted_from": "the Fermi level", "reference_counted_from": "the Fermi level"}, "ground_state": {"method": "r²SCAN", "program": "our DFT code", "energy_above_hull_meV_per_atom": 51, "magnetic_order": "antiferromagnetic"}, "notes_on_the_results": {"notes": ["The spins were started in the crystal's antiferromagnetic order. The reference, NiAl, is calculated with no moments allowed, so any shift includes what the moments themselves do. The calculated moment on Ni, if it is real, would split the line into a multiplet. That is left out, since the level is averaged over both spins, so a spectrum's tallest peak may lie elsewhere. The hole changes its atom's valence moment from 0.4 to 0.0 μB. A real line then has satellites, and this is the energy of its best screened part.", "The remaining notes are on the crystal's structure and ground state.", "DFT often gives a metal weak moments that the real one lacks, so this one's may not be real.", "In its magnetic order, a distortion strains the crystal by up to 0.3% and shifts atoms by up to 0.01 Å, which is averaged out in the structure that is given."]}, "run_times": {"this_property": ["VASP, r²SCAN ground state with its core levels, 2 runs: 33 s (2 atoms, 8,788 k-points) and 19 min (16 atoms, 432 k-points, spin-polarised) on 16 vCPUs.", "VASP, r²SCAN ΔSCF core-level binding energy from a ground state and a core-hole run, 2 runs: 3.7 min (32 atoms, 4×4×4 k-mesh) and 2.2 h (64 atoms, 32 k-points, spin-polarised) on 16 vCPUs (AMD EPYC).", "Together these used 41 vCPU-hours.", "Its runs, timed or not, include those on its reference."]}}